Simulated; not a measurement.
{"formula": "Ac2FeSnO6", "space_group": "P2_1/c", "property": "effective masses", "method": {"name": "r²SCAN+U without spin–orbit coupling or phonons, as the bare bands' conductivity masses, averaged over each edge's carriers at 300 K", "program": "The DFT code and BoltzTraP2 26.3.1"}, "notes": ["A carrier's mass is the harmonic mean over directions.", "The distance to the next band is the least at one k-point, among the states within 0.1 eV of the edge.", "The moments are held in their order, which a real crystal may have lost at 300 K. Another order, even of nearly the same energy, can halve or double a heavy mass.", "Values are capped at 50 mₑ. A heavier mass is only rough, and the interpolation's noise can make it far too light.", "These masses can depend strongly on the U, and with the same U two codes differed by a quarter in one of our tests. Real carriers in such a crystal may hop as small polarons, which are left out.", "Coordinates of k are in the reciprocal axes of the conventional cell.", "The remaining notes are on the crystal's structure and ground state.", "In our tests on oxides, the gap in r²SCAN with a U missed measured ones by 0.5 eV on average, and was about as often too wide as too narrow.", "r²SCAN+U can choose the wrong magnetic order, or give one to a crystal that really has none."], "caution": "Some of these results are doubtful; see the notes after them.", "values": {"electron_mass_mₑ": 0.39, "electron_masses_by_direction_mₑ": {"along b": 0.36, "at 14° from [10−1]": 0.4, "at 20° from [101]": 0.43}, "electron_density_of_states_mass_mₑ": 0.39, "effective_density_of_conduction_states_at_300_K_per_cm3": 6e+18, "conduction_bottom_at": "Γ", "distance_to_the_next_conduction_band_of_its_spin_eV": 0.82, "hole_mass_mₑ": 8.4, "hole_masses_by_direction_mₑ": {"along b": 4.2, "along a": 8.4, "normal to the ab plane": "over 50"}, "hole_density_of_states_mass_mₑ": 8.6, "effective_density_of_valence_states_at_300_K_per_cm3": 6.3e+20, "valence_top_at": "zone-boundary point k = (0.5, 0.5, −0.5)", "distance_to_the_next_valence_band_of_its_spin_eV": 1.03}, "structure": {"cell": {"a": 5.836, "b": 5.902, "c": 9.951, "beta": 125.71}, "sites": [["Fe", "2a", 0, 0, 0], ["Ac", "4e", 0.2413, 0.04, 0.7497], ["Sn", "2d", 0.5, 0, 0.5], ["O", "4e", 0.1774, 0.2035, 0.4578], ["O", "4e", 0.2574, 0.7177, 0.4593], ["O", "4e", 0.3277, 0.0177, 0.2494]], "relaxed_in": "r²SCAN+U (U = 2.5 eV on Fe)", "starting_structure": "a calculated one from the Alexandria database"}, "ground_state": {"method": "r²SCAN+U", "program": "dft", "energy_above_hull_meV_per_atom": 3, "magnetic_order": "antiferromagnetic"}, "notes_on_the_results": {"notes": ["Holes, whose edge lies at the zone-boundary point k = (0.5, 0.5, −0.5): 4.25 mₑ along b, 8.40 along a and 450 normal to the ab plane, with a harmonic mean of 8.41. Their density-of-states mass, with all bands and valleys, is 8.60 mₑ. At the edge's own wavevector, the next band of its spin lies 1.03 eV lower. Among the states within 0.1 eV of the edge, that vertical distance is no smaller."], "on_the_method": {"known_error": "We have no test on magnets or on bands as narrow as its holes', whose masses depend strongly on the functional and the U, and whose real carriers often hop as small polarons."}}, "run_times": {"this_property": ["r²SCAN+U single point with band energies, 5 runs (20 atoms, 150 k-points, spin-polarised): from 93 s (bands at 101 k-points) to 4.5 min (bands at 304 k-points) on 16 vCPUs (Intel Xeon), summing to 15 min.", "BoltzTraP2, band interpolation and Boltzmann transport (20 atoms, 4 bands, 628 irreducible k-points): 6 s on 4 vCPUs (Intel Xeon).", "Together these used 4.0 vCPU-hours."]}}